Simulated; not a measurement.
{"formula": "Cs2LiYAt6", "space_group": "Fm-3m", "property": "effective masses", "method": {"name": "r²SCAN+rVV10 without spin–orbit coupling or phonons, as the bare bands' conductivity masses, averaged over each edge's carriers at 300 K", "program": "The DFT code and BoltzTraP2 26.3.1", "known_error": "Without spin–orbit coupling, masses in compounds of Tl, Pb, Bi, Po or At can be far off, and in our tests on two lead chalcogenides were about four times the measured ones or more."}, "notes": ["The distance to the next band is the least at one k-point, among the states within 0.1 eV of the edge.", "Spin–orbit coupling on its heavy atoms can change the masses markedly.", "Spin–orbit coupling splits a degenerate valence top, and in our tests on nine cubic crystals made the holes' density-of-states mass 1.8 times lighter.", "The remaining notes are on the crystal's structure and ground state.", "Nearly all the compounds of At from which the hull is built are copies of like elements' compounds, so a missing competing phase is likelier than usual.", "Spin–orbit coupling, left out unless a result names it, is strong in At. In our r²SCAN tests it raised four astatides' formation energies by 0.2 eV per At atom, lowered KAtF₄'s by as much, and narrowed the astatides' gaps by up to 0.9 eV.", "The gap in r²SCAN+rVV10 is typically 20 to 30% too narrow, by our tests.", "With spin–orbit coupling a gap in r²SCAN+rVV10 is usually too narrow, so it needn't be nearer the real one than the gap without."], "values": {"electron_mass_mₑ": 1.4, "electron_density_of_states_mass_mₑ": 4.2, "effective_density_of_conduction_states_at_300_K_per_cm3": 2.2e+20, "conduction_bottom_at": "Γ", "distance_to_the_next_conduction_band_eV": 0.0, "hole_mass_mₑ": 1.0, "hole_density_of_states_mass_mₑ": 4.0, "effective_density_of_valence_states_at_300_K_per_cm3": 2e+20, "valence_top_at": "Γ", "distance_to_the_next_valence_band_eV": 0.0}, "structure": {"cell": {"a": 12.193}, "sites": [["Cs", "8c", 0.25, 0.25, 0.25], ["Li", "4a", 0, 0, 0], ["Y", "4b", 0.5, 0.5, 0.5], ["At", "24e", 0.2469, 0, 0]], "relaxed_in": "r²SCAN+rVV10", "starting_structure": "a guess, made by putting other elements into another crystal's structure, with its cell estimated from like compounds, by learned potentials and a fit to DFT's volumes"}, "ground_state": {"method": "r²SCAN+rVV10", "program": "dft", "energy_above_hull_meV_per_atom": 13, "magnetic_order": "none"}, "notes_on_the_results": {"notes": ["Three bands meet at the conduction bottom, to within 5 meV.", "Three bands meet at the valence top, to within 5 meV."]}, "run_times": {"this_property": ["r²SCAN+rVV10 single point with band energies (10 atoms, 3×3×3 k-mesh, bands at 10 k-points): 33 s on 4 vCPUs (Intel Xeon).", "r²SCAN+rVV10 single point with band energies, 5 runs (10 atoms, 3×3×3 k-mesh): from 18 s (bands at 40 k-points) to 83 s (bands at 320 k-points) on 16 vCPUs (Intel Xeon), summing to 3.8 min.", "BoltzTraP2, band interpolation and Boltzmann transport (10 atoms, 10 bands, 288 irreducible k-points): 6 s on 4 vCPUs (AMD EPYC).", "Together these used 64 vCPU-minutes."]}}